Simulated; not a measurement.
{"formula": "Co6OF11", "space_group": "Cm", "property": "Bader charges", "method": {"name": "r²SCAN+U (U = 2.3 eV on Co), with Bader's analysis of the density", "program": "our DFT code", "known_error": "In our tests on over 100 crystals, our DFT code's and VASP's mean charges of an element differed by 0.01 e in the median, and by about 0.3 e at most, in perchlorates, where our DFT code's match a calculation with all the electrons."}, "notes": ["Sites are numbered by element in the order of the structure's list, and are given only where an element's atoms differ by 0.05 e or more.", "A Bader charge is not an oxidation state: in a salt it's usually smaller, and in an alloy it also counts how the atoms share the space.", "Our own script averages the atoms' charges, and gives any maximum of the density on a bond between two like atoms of a non-metal or metalloid to those atoms.", "The remaining notes are on the crystal's structure and ground state.", "In our tests on five chlorides and bromides, the gap in r²SCAN with a U was up to 1.5 eV too narrow. We have tested no fluoride, whose gap may be several eV too narrow.", "r²SCAN+U can choose the wrong magnetic order, or give one to a crystal that really has none."], "values": {"mean_charges_e": {"Co": 1.59, "O": -1.05, "F": -0.77}, "charges_of_unlike_sites_e": {"Co1": 1.55, "Co2": 1.79, "Co3": 1.55, "Co4": 1.56, "Co5": 1.56, "Co6": 1.56}, "mean_basin_volumes_Å3": {"Co": 9.0, "O": 13.3, "F": 12.7}}, "structure": {"cell": {"a": 9.091, "b": 6.661, "c": 7.258, "beta": 110.01}, "sites": [["Co", "2a", 0, 0, 0], ["Co", "2a", 0.0066, 0, 0.4736], ["Co", "2a", 0.3214, 0, 0.3314], ["Co", "2a", 0.3313, 0, 0.8268], ["Co", "2a", 0.663, 0, 0.1588], ["Co", "2a", 0.668, 0, 0.6543], ["O", "2a", 0.094, 0, 0.2949], ["F", "2a", 0.232, 0, 0.0309], ["F", "2a", 0.4346, 0, 0.626], ["F", "2a", 0.5563, 0, 0.3588], ["F", "2a", 0.7665, 0, 0.9533], ["F", "2a", 0.9046, 0, 0.686], ["F", "4b", 0.1614, 0.1957, 0.6578], ["F", "4b", 0.3308, 0.3064, 0.3331], ["F", "4b", 0.4991, 0.1964, 0.9894]], "relaxed_in": "r²SCAN+U (U = 2.3 eV on Co)", "starting_structure": "a calculated one from the Alexandria database"}, "ground_state": {"method": "r²SCAN+U", "program": "our DFT code", "energy_above_hull_meV_per_atom": 25, "magnetic_order": "ferrimagnetic"}, "run_times": {"this_property": ["Our DFT code, r²SCAN+U single point with Bader charges (18 atoms, 192 k-points, spin-polarised): 83 s on 16 vCPUs (AMD EPYC)."]}}